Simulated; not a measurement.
{"formula": "CuSiO3·H2O", "space_group": "R-3", "property": "the elastic constants, and the bulk, shear and Young's moduli", "method": {"name": "small strains, starting from the crystal as relaxed in PBE+D3", "program": "our DFT code", "run_in": "PBE+D3", "as_run": ["Our DFT code strained the relaxed crystal, in PBE+D3."], "in_general": "The cell is strained slightly along each independent direction, its atoms are relaxed, and the elastic constants are read from the stresses, in the ground state's own method and magnetic order. The moduli are Hill's means for a dense polycrystal at 0 K. They say how a perfect crystal gives at first, and nothing of when it yields or breaks. Our DFT code, VASP or ABINIT gives the forces and stresses, and our own scripts fit the constants to them. Outside our DFT code they also relax the atoms, and they correct VASP's stress for its cutoff."}, "notes": ["Our DFT code strained the relaxed crystal, in PBE+D3."], "values": {"bulk_modulus_in_GPa": 90, "shear_modulus_in_GPa": 39, "Young's_modulus_in_GPa": 103}, "structure": {"cell": {"a": 14.648, "c": 7.788}, "sites": [["Cu", "18f", 0.0029, 0.4056, 0.4337], ["H", "18f", 0.0259, 0.1497, 0.961], ["H", "18f", 0.0613, 0.889, 0.192], ["Si", "18f", 0.0415, 0.8246, 0.5421], ["O", "18f", 0.0198, 0.719, 0.4365], ["O", "18f", 0.0474, 0.8674, 0.0709], ["O", "18f", 0.0665, 0.5584, 0.3836], ["O", "18f", 0.0718, 0.1802, 0.415]], "relaxed_in": "PBE+D3", "starting_structure": "a measured one from the Crystallography Open Database"}, "notes_on_the_results": {"notes": ["Elastic constants in GPa (atoms relaxed under strains of about 1%, x along a and y in the plane of a and b): C₁₁ = 146, C₁₂ = 67.7, C₁₃ = 56.7, C₃₃ = 159, C₄₄ = 38.7, C₁₄ = 10.7, C₁₅ = 5.0.", "A polycrystal, by Hill's mean: bulk modulus 90.3 GPa, shear modulus 39.3 GPa, Young's modulus 103 GPa, Poisson's ratio 0.31."]}, "run_times": {"this_calculation": ["Our DFT code, PBE+D3 relaxation in a fixed cell for the elastic constants, 5 runs (96 atoms, 54 k-points, spin-polarised): from 41 s (1 step) to 4.8 min (6 steps) on 16 vCPUs, summing to 16 min.", "Our DFT code, PBE+D3 single point for the elastic constants (96 atoms, 54 k-points, spin-polarised): 21 s on 16 vCPUs (AMD EPYC).", "Together these used 4.4 vCPU-hours."]}}